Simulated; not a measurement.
{"formula": "Ca2PtSnO6", "space_group": "P2_1/c", "property": "band gap under pressure", "method": {"name": "r²SCAN, from cells of slightly less and more volume with the shape and atoms relaxed, at 0 K", "program": "dft", "known_error": "In our tests of r²SCAN on nine mostly stiff crystals without moments, the gap's dE/d ln V was on average 1.0 eV from the measured one and its dE/dP 7 meV per GPa, though a soft crystal's error per GPa can be many times that."}, "notes": ["The slopes leave out spin–orbit coupling, which can change them.", "The remaining notes are on the crystal's structure and ground state.", "In our tests on compounds of Rh, Ir, Pd, Pt or Au with oxygen or a halogen, the gap in r²SCAN was typically 30 to 50% narrower than HSE06's, which may itself be too wide."], "structure": {"cell": {"a": 5.456, "b": 5.64, "c": 9.451, "beta": 124.56}, "sites": [["Ca", "4e", 0.2319, 0.0589, 0.7487], ["Pt", "2a", 0, 0, 0], ["Sn", "2d", 0.5, 0, 0.5], ["O", "4e", 0.1398, 0.2014, 0.4462], ["O", "4e", 0.245, 0.6999, 0.4441], ["O", "4e", 0.3537, 0.0382, 0.2471]], "relaxed_in": "r²SCAN", "starting_structure": "a calculated one from the Alexandria database"}, "values": {"gap_slope_with_pressure_meV_per_GPa": 24.7, "gap_slope_with_log_volume_eV": -4.31, "least_direct_gap_slope_with_log_volume_eV": -4.31, "hydrostatic_bulk_modulus_GPa": 175}, "ground_state": {"method": "r²SCAN", "program": "dft", "energy_above_hull_meV_per_atom": 37, "band_gap_eV": 1.62, "band_gap_with_spin_orbit_eV": 1.53, "magnetic_order": "none"}, "notes_on_the_results": {"notes": ["With 2% less and more volume (steps of 0.02 in ln V), and the shape and atoms relaxed, the pressure changes by +3.65 and −3.34 GPa, which is a bulk modulus of 175 GPa. Each 1% of volume changes a by 0.38%, b by 0.26% and c by 0.38%, and the angles too.", "The r²SCAN gap changes by +87 meV when squeezed and by −85 meV when stretched, so dE/d ln V is −4.31 eV and dE/dP is 24.7 meV per GPa.", "The gap stays direct, so the least direct gap has nearly the same slope."]}, "run_times": {"this_property": ["r²SCAN relaxation in a fixed cell, 7 runs (20 atoms, 160 k-points): from 13 s (2 steps) to 21 s (4 steps) on 16 vCPUs (AMD EPYC), summing to 2.0 min.", "r²SCAN single point with band energies, 3 runs (20 atoms, 36 k-points): from 10 s (bands at 58 k-points) to 11 s (bands at 46 k-points) on 16 vCPUs (AMD EPYC), summing to 32 s.", "Together these used 41 vCPU-minutes."]}}